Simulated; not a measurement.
{"material": "amorphous SiO₂/largely crystalline HfO₂ with an oxide layer of 75% Li and 25% V", "family": "dipole layers between amorphous silica and largely crystalline hafnia", "design": {"dopant": "V", "codopant": "Li", "share": 75}, "added_cations_1e14_per_cm2": {"Li": 5.44, "V": 1.81}, "method": "Learned potentials made this structure. NEP89 quenched the two films, and PET-MAD relaxed them, and then, with every mass set to 25 u, melted the middle of the stack at 5000 K, held it at 3200 K for 4.5 ps, cooled it to 1400 K in 9 ps and then to 100 K, and relaxed it. r²SCAN at 500 eV (PAW, Γ point, dipole correction) then relaxed it for up to 12 steps, towards 0.12 eV/Å. Atoms tagged 0 stayed where the potentials put them, and those tagged 2 moved as one body. The undoped stacks' and crystalline oxides' values were calculated beforehand in the DFT code, with the same PAW files. A threshold shift is the vacuum step of a blank, which is the same stack with a layer of HfO₂, less this stack's.", "check_against_measurements": "This method missed its check: for six elements, differences between mean shifts were 0.32 V off, where 0.25 was allowed and predicting no change gives 0.44. That supports a large change's direction, and not its size. The other quantities are unchecked. No measured shift was compared for Li. No measured shift was compared for V.", "limits": "There is no silicon channel, gate metal or fixed charge, and the layer was put at the interface by hand. The potentials have no explicit long-range electrostatics. PET-MAD's energies favour large dipoles more than r²SCAN's do, so it probably exaggerates differences between layers. The slab's free faces can set its gap. The melt's height is fixed by an assumed volume for each oxide, which the added thickness mostly repeats.", "note": "This is one small glass. Its step scatters from glass to glass by 0.6 to 1.2 V, depending on the layer, so only the mean of many is a prediction. A state's shares are as the DFT code divides it among the atoms, and another division would give other shares.", "zero_of_the_shifts": "The blank only adds HfO₂ to HfO₂, which should shift nothing, yet its vacuum step lies 0.26 ± 0.05 V from that of the stack with no layer, for an unknown cause. So the zero of these shifts is unsure by about that much, and those from the blank were mostly more negative than the measured ones.", "threshold_shift_of_all_cells_V": {"mean": -0.813, "standard_error": 0.087, "cells": 126, "mean_from_the_stack_with_no_layer": -0.547}, "left_out_of_the_mean_because": "the gap was under 0.2 eV", "r2SCAN": {"vacuum_step_hafnia_less_silica_eV": -3.156, "slab_gap_eV": 0.159, "highest_filled_state_shares": {"Si": 0.05, "O": 0.93, "Hf": 0.0, "Li": 0.02, "V": 0.0}, "lowest_empty_state_shares": {"Si": 0.0, "O": 0.27, "Hf": 0.04, "Li": 0.0, "V": 0.69}, "threshold_shift_V": 1.76, "largest_force_left_eV_per_angstrom": 0.098, "dopants": {"Li": {"effective_coordination_number": 3.11, "oxygen_bond_angstrom": 1.958, "share_of_its_oxygens_on_Si": 0.42, "share_of_its_oxygens_on_Hf": 0.53}, "V": {"effective_coordination_number": 4.23, "oxygen_bond_angstrom": 1.747, "share_of_its_oxygens_on_Si": 0.22, "share_of_its_oxygens_on_Hf": 0.67}}, "Si_O_Si_bridges": 44, "oxygens_on_one_Si": 9, "O_O_bonds": 0}, "structure_from_the_learned_potentials": {"cell_angstrom": [10.5, 10.5, 28.0], "elements": "Si O O Si O O O O O O O O O O Si O O O O Si O Si O Si O O O Si O O Si O Si Si O O O O O Si O O Si Si Si Si Si O O O O O O Si Si O O O Si Si Si Si O O O O O O Si Si O O O O Hf O O Hf Hf O O Hf O O O O O Hf Hf O O Hf Hf O O Hf O O O O O Hf O O O Hf Hf Hf O O Hf O O O Hf O O O O O O O O Hf O Hf Hf Hf Hf O O O O O O O O Hf Hf Hf Hf O O O Li O O Li O O Li O Li V O O O Li Li V", "tags": "1001111100110100100000001010110110011001000101000001100100111100111110012212212222211111122211212111212122211212122211221122112121112212122211111111111111111111", "positions_angstrom": [[6.033, 5.771, 9.71], [6.033, 1.217, 6.286], [3.886, 8.082, 8.602], [2.433, 3.885, 13.04], [5.741, 0.646, 12.684], [6.724, 7.239, 9.634], [9.893, 0.4, 10.043], [7.099, 4.833, 10.446], [4.447, 2.524, 8.012], [1.002, 2.716, 5.249], [7.376, 6.024, 13.938], [9.597, 2.637, 11.305], [8.086, 0.843, 7.972], [1.366, 7.927, 9.685], [3.244, 1.565, 8.542], [6.092, 9.52, 7.818], [0.475, 6.557, 11.814], [9.304, 9.105, 8.021], [6.905, 5.936, 6.014], [1.547, 9.244, 5.853], [5.449, 5.414, 8.265], [9.769, 4.477, 8.482], [0.288, 3.91, 7.381], [2.596, 6.413, 5.976], [8.445, 0.589, 12.442], [10.462, 9.365, 5.574], [0.615, 0.966, 12.366], [6.982, 0.121, 6.988], [3.4, 5.204, 12.979], [2.948, 7.43, 11.614], [2.14, 1.703, 5.864], [9.096, 4.837, 11.737], [4.052, 6.378, 12.044], [4.805, 9.402, 8.789], [7.857, 9.764, 5.92], [8.765, 3.435, 9.183], [1.771, 3.9, 14.511], [8.753, 5.523, 7.791], [1.642, 5.239, 5.378], [7.092, 1.533, 12.534], [5.622, 3.816, 6.113], [9.032, 7.354, 5.957], [8.516, 5.862, 6.227], [9.712, 1.076, 11.522], [4.952, 2.414, 6.462], [1.204, 10.2, 13.221], [9.152, 8.893, 6.385], [4.192, 6.049, 5.956], [2.104, 0.169, 5.312], [2.278, 7.878, 5.271], [9.487, 4.816, 5.366], [2.801, 1.882, 9.998], [0.986, 9.01, 12.147], [5.515, 5.344, 6.629], [2.284, 7.912, 8.353], [7.839, 9.559, 10.126], [2.138, 6.531, 7.531], [2.01, 1.713, 7.5], [8.795, 10.263, 9.03], [1.426, 7.75, 11.277], [0.144, 5.067, 11.275], [8.258, 3.593, 10.745], [3.814, 0.082, 8.38], [1.738, 9.137, 7.456], [0.215, 5.086, 9.667], [0.228, 9.898, 14.476], [4.785, 5.805, 10.763], [1.299, 4.066, 11.88], [6.714, 8.534, 10.63], [0.465, 4.179, 5.791], [3.65, 2.209, 5.514], [5.309, 9.314, 10.342], [7.397, 10.147, 22.685], [2.149, 3.136, 22.702], [9.366, 8.635, 15.106], [2.149, 10.14, 22.69], [4.592, 6.633, 22.751], [2.448, 8.285, 18.602], [6.021, 3.136, 21.21], [9.836, 3.14, 22.748], [7.396, 3.143, 22.678], [0.776, 10.141, 21.218], [9.838, 6.643, 22.742], [9.939, 6.764, 15.222], [5.043, 10.475, 15.711], [7.5, 8.754, 14.507], [1.506, 2.055, 16.743], [2.96, 3.531, 16.063], [7.408, 4.88, 18.652], [2.149, 6.643, 22.7], [4.592, 3.131, 22.746], [0.778, 3.142, 21.227], [2.2, 4.942, 18.695], [6.303, 4.87, 16.894], [10.162, 4.89, 20.933], [4.283, 1.124, 13.886], [2.185, 8.388, 20.738], [8.813, 3.674, 15.82], [4.361, 8.611, 17.664], [3.572, 5.417, 16.311], [7.433, 8.39, 20.733], [10.411, 6.753, 17.208], [10.16, 8.392, 20.927], [7.051, 2.488, 13.852], [2.188, 4.893, 20.745], [8.691, 8.391, 22.315], [3.441, 1.383, 22.323], [7.634, 1.593, 18.589], [0.995, 6.717, 19.108], [7.435, 4.898, 20.729], [2.2, 1.568, 18.601], [4.592, 10.133, 22.749], [8.792, 3.397, 18.61], [9.838, 10.141, 22.741], [8.688, 1.391, 22.312], [7.432, 1.391, 20.727], [3.281, 2.532, 12.864], [0.855, 4.828, 17.144], [10.16, 1.394, 20.928], [4.905, 1.384, 20.927], [2.721, 10.433, 13.705], [4.571, 2.704, 15.279], [4.91, 4.887, 20.936], [3.441, 8.383, 22.324], [6.33, 3.118, 19.163], [5.029, 6.49, 17.279], [8.688, 4.89, 22.315], [6.806, 3.253, 15.627], [6.023, 10.137, 21.216], [0.944, 3.12, 19.131], [3.317, 3.362, 18.137], [6.785, 1.778, 16.814], [2.185, 1.396, 20.739], [4.909, 8.384, 20.933], [9.432, 1.162, 17.698], [7.398, 6.642, 22.694], [5.611, 7.279, 15.537], [0.779, 6.641, 21.224], [6.027, 6.637, 21.221], [3.444, 4.884, 22.329], [10.134, 2.997, 17.183], [6.208, 6.574, 18.986], [1.389, 10.158, 18.942], [9.35, 8.634, 17.046], [3.813, 6.416, 14.646], [7.0, 7.919, 12.099], [1.495, 8.037, 16.967], [10.386, 10.071, 17.674], [8.812, 6.232, 18.243], [6.446, 10.287, 18.592], [1.574, 2.243, 11.097], [3.932, 0.684, 18.062], [7.869, 7.901, 18.841], [5.097, 10.203, 17.366], [7.11, 2.509, 11.248], [4.859, 7.16, 13.196], [3.508, 6.48, 18.718], [9.146, 5.164, 14.527], [7.76, 6.13, 11.86], [6.504, 7.424, 13.968]]}, "structure_after_r2SCAN": {"cell_angstrom": [10.5, 10.5, 28.0], "elements": "Si O O Si O O O O O O O O O O Si O O O O Si O Si O Si O O O Si O O Si O Si Si O O O O O Si O O Si Si Si Si Si O O O O O O Si Si O O O Si Si Si Si O O O O O O Si Si O O O O Hf O O Hf Hf O O Hf O O O O O Hf Hf O O Hf Hf O O Hf O O O O O Hf O O O Hf Hf Hf O O Hf O O O Hf O O O O O O O O Hf O Hf Hf Hf Hf O O O O O O O O Hf Hf Hf Hf O O O Li O O Li O O Li O Li V O O O Li Li V", "tags": "1001111100110100100000001010110110011001000101000001100100111100111110012212212222211111122211212111212122211212122211221122112121112212122211111111111111111111", "positions_angstrom": [[6.114, 5.798, 9.667], [6.033, 1.217, 6.286], [3.886, 8.082, 8.602], [2.513, 4.085, 13.052], [5.87, 0.776, 12.735], [6.821, 7.26, 9.562], [9.94, 0.427, 10.008], [7.184, 4.863, 10.404], [4.447, 2.524, 8.012], [1.002, 2.716, 5.249], [7.306, 6.08, 13.971], [9.712, 2.709, 11.277], [8.086, 0.843, 7.972], [1.352, 8.002, 9.685], [3.244, 1.565, 8.542], [6.092, 9.52, 7.818], [0.381, 6.682, 11.787], [9.304, 9.105, 8.021], [6.905, 5.936, 6.014], [1.547, 9.244, 5.853], [5.449, 5.414, 8.265], [9.769, 4.477, 8.482], [0.288, 3.91, 7.381], [2.596, 6.413, 5.976], [8.6, 0.667, 12.453], [10.462, 9.365, 5.574], [0.769, 1.034, 12.266], [6.982, 0.121, 6.988], [3.592, 5.309, 13.023], [2.92, 7.342, 11.531], [2.14, 1.703, 5.864], [9.124, 4.863, 11.79], [4.143, 6.482, 12.027], [4.805, 9.402, 8.789], [7.857, 9.764, 5.92], [8.794, 3.409, 9.169], [1.861, 4.171, 14.526], [8.753, 5.523, 7.791], [1.642, 5.239, 5.378], [7.25, 1.616, 12.56], [5.622, 3.816, 6.113], [9.032, 7.354, 5.957], [8.516, 5.862, 6.227], [9.843, 1.144, 11.464], [4.952, 2.414, 6.462], [1.369, 10.339, 13.197], [9.152, 8.893, 6.385], [4.192, 6.049, 5.956], [2.104, 0.169, 5.312], [2.278, 7.878, 5.271], [9.487, 4.816, 5.366], [2.837, 1.877, 10.007], [1.135, 9.049, 12.247], [5.515, 5.344, 6.629], [2.284, 7.912, 8.353], [7.877, 9.607, 10.141], [2.138, 6.531, 7.531], [2.01, 1.713, 7.5], [8.823, 10.286, 9.014], [1.425, 7.81, 11.272], [0.147, 5.159, 11.278], [8.335, 3.624, 10.732], [3.814, 0.082, 8.38], [1.738, 9.137, 7.456], [0.187, 5.124, 9.674], [0.384, 10.178, 14.472], [4.942, 5.9, 10.799], [1.383, 4.266, 11.896], [6.766, 8.543, 10.563], [0.465, 4.179, 5.791], [3.65, 2.209, 5.514], [5.336, 9.283, 10.339], [7.586, 10.582, 22.609], [2.338, 3.571, 22.626], [9.43, 8.974, 14.998], [2.339, 10.575, 22.614], [4.782, 7.068, 22.675], [2.593, 8.699, 18.526], [6.211, 3.571, 21.134], [10.026, 3.574, 22.672], [7.586, 3.578, 22.602], [0.966, 10.576, 21.142], [10.028, 7.078, 22.666], [10.038, 7.131, 15.149], [5.204, 10.856, 15.698], [7.559, 8.892, 14.384], [1.67, 2.43, 16.677], [3.158, 3.854, 16.006], [7.579, 5.31, 18.567], [2.338, 7.078, 22.624], [4.782, 3.566, 22.67], [0.968, 3.577, 21.151], [2.359, 5.351, 18.589], [6.462, 5.264, 16.826], [10.351, 5.325, 20.857], [4.401, 1.339, 13.869], [2.374, 8.823, 20.662], [8.975, 4.072, 15.682], [4.518, 9.017, 17.632], [3.66, 5.757, 16.324], [7.623, 8.825, 20.657], [10.55, 7.17, 17.13], [10.349, 8.827, 20.851], [7.27, 2.618, 13.843], [2.378, 5.328, 20.669], [8.881, 8.826, 22.239], [3.63, 1.818, 22.247], [7.818, 2.043, 18.492], [1.16, 7.14, 19.028], [7.624, 5.333, 20.653], [2.32, 1.969, 18.542], [4.781, 10.568, 22.673], [8.97, 3.838, 18.475], [10.027, 10.576, 22.665], [8.877, 1.826, 22.236], [7.621, 1.826, 20.651], [3.277, 2.68, 12.869], [0.963, 5.251, 17.082], [10.35, 1.829, 20.852], [5.095, 1.819, 20.851], [2.887, 10.584, 13.684], [4.738, 3.044, 15.164], [5.1, 5.322, 20.86], [3.63, 8.818, 22.248], [6.514, 3.558, 19.1], [5.169, 6.845, 17.219], [8.878, 5.325, 22.239], [6.973, 3.664, 15.463], [6.212, 10.572, 21.14], [1.11, 3.553, 19.064], [3.467, 3.734, 18.082], [6.968, 2.265, 16.742], [2.374, 1.83, 20.663], [5.098, 8.819, 20.857], [9.61, 1.586, 17.611], [7.588, 7.077, 22.618], [5.606, 7.593, 15.444], [0.969, 7.076, 21.148], [6.217, 7.072, 21.145], [3.633, 5.319, 22.253], [10.295, 3.416, 17.04], [6.373, 6.993, 18.911], [1.516, 10.568, 18.889], [9.432, 9.033, 16.926], [3.881, 6.818, 14.666], [7.066, 7.912, 12.043], [1.618, 8.48, 16.899], [10.582, 10.481, 17.44], [8.983, 6.678, 18.21], [6.6, 10.729, 18.541], [1.787, 2.366, 11.215], [4.062, 1.076, 18.02], [8.031, 8.337, 18.732], [5.243, 10.597, 17.354], [7.204, 2.545, 11.248], [4.871, 7.423, 13.125], [3.659, 6.897, 18.663], [9.286, 5.522, 14.381], [7.747, 6.102, 11.836], [6.552, 7.573, 13.866]]}, "run_times": ["melt and quench of 2 cells with the learned potential PET-MAD, 64 runs (160 atoms): 2,052 to 5,844 s each on 4 vCPUs (AMD EPYC, Intel Xeon).", "r²SCAN relaxation, 127 runs (160 atoms): 99 to 671 s each on 16 vCPUs (AMD EPYC, Intel Xeon).", "HSE06 single point, 4 runs (160 atoms): 463 to 882 s each on 16 vCPUs (AMD EPYC, Intel Xeon)."]}